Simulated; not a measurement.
{"material": "amorphous SiO₂/largely crystalline HfO₂ with an oxide layer of 50% La and 50% Na, at 10.9×10¹⁴ cations/cm²", "family": "thinner and thicker dipole layers between amorphous silica and largely crystalline hafnia", "design": {"dopant": "Na", "codopant": "La", "share": 50, "cations": 12}, "added_cations_1e14_per_cm2": {"La": 5.44, "Na": 5.44}, "method": "Learned potentials made this structure. NEP89 quenched the two films, and PET-MAD relaxed them, and then, with every mass set to 25 u, melted the middle of the stack at 5000 K, held it at 3200 K for 4.5 ps, cooled it to 1400 K in 9 ps and then to 100 K, and relaxed it. r²SCAN at 500 eV (PAW, Γ point, dipole correction) then relaxed it for up to 12 steps, towards 0.12 eV/Å. Atoms tagged 0 stayed where the potentials put them, and those tagged 2 moved as one body. The undoped stacks' and crystalline oxides' values were calculated beforehand in the DFT code, with the same PAW files. A threshold shift is the vacuum step of a blank, which is the same stack with a layer of HfO₂, less this stack's. The blank's layer has as many cations as this one. What HSE06 adds to the blank is taken from a blank with eight. No cell was tested for whether bonds still join the silica to the hafnia.", "check_against_measurements": "At this dose the method failed its check. With La, Al and Y, mean shifts from the blank were 0.37 V off, where predicting no shift gives 0.29, though the three came out in the measured order. From the stack with no layer, which wasn't the check's zero, they were 0.20 V off. The measured values were interpolated or scaled from other doses, and the other elements and quantities are unchecked at this one. Measured with La alone, in other stacks: −55 mV for each 10¹⁴/cm² (Suarez-Segovia et al., IEEE Electron Device Letters), and −0.35 V from a cap of unknown dose (Sato et al., VLSI Symposium 2008). No measured shift was compared for Na.", "limits": "There is no silicon channel, gate metal or fixed charge, and the layer was put at the interface by hand. The potentials have no explicit long-range electrostatics. PET-MAD's energies favour large dipoles more than r²SCAN's do, so it probably exaggerates differences between layers. The slab's free faces can set its gap. The melt's height is fixed by an assumed volume for each oxide, which the added thickness mostly repeats.", "note": "This is one small glass. Its step scatters from glass to glass by 0.6 to 1.2 V, depending on the layer, so only the mean of many is a prediction. A state's shares are as the DFT code divides it among the atoms, and another division would give other shares.", "zero_of_the_shifts": "The blank only adds HfO₂ to HfO₂, which should shift nothing, yet its vacuum step lies 0.41 ± 0.05 V from that of the stack with no layer, for an unknown cause. So the zero of these shifts is unsure by about that much, and those from the blank were mostly more negative than the measured ones.", "threshold_shift_of_all_cells_V": {"mean": -1.613, "standard_error": 0.081, "cells": 126, "mean_from_the_stack_with_no_layer": -1.198}, "r2SCAN": {"vacuum_step_hafnia_less_silica_eV": -0.252, "slab_gap_eV": 3.866, "highest_filled_state_shares": {"Si": 0.0, "O": 0.95, "Hf": 0.05, "La": 0.0, "Na": 0.0}, "lowest_empty_state_shares": {"Si": 0.08, "O": 0.54, "Hf": 0.1, "La": 0.18, "Na": 0.1}, "threshold_shift_V": -1.251, "largest_force_left_eV_per_angstrom": 0.069, "dopants": {"La": {"effective_coordination_number": 4.87, "oxygen_bond_angstrom": 2.41, "share_of_its_oxygens_on_Si": 0.46, "share_of_its_oxygens_on_Hf": 0.61}, "Na": {"effective_coordination_number": 4.46, "oxygen_bond_angstrom": 2.371, "share_of_its_oxygens_on_Si": 0.56, "share_of_its_oxygens_on_Hf": 0.48}}, "Si_O_Si_bridges": 42, "oxygens_on_one_Si": 12, "O_O_bonds": 0}, "structure_from_the_learned_potentials": {"cell_angstrom": [10.5, 10.5, 30.0], "elements": "Si O O Si O O Si O O O O O O O O O O O Si Si O Si O O O O Si Si O O Si O O Si Si O Si O Si Si O O O O Si Si O O O O O O O Si Si O O O Si Si Si O O Si O O O Si O O O Si O O O O Hf O O O O Hf O O O O Hf O O O O O O Hf O Hf O O Hf O O O O Hf Hf Hf Hf Hf O Hf Hf Hf Hf O Hf Hf Hf O Hf O O O O Hf O Hf O O O O O O O O O O Hf O O Hf O Hf O O La O O Na O O La O O Na Na La O O La Na O Na La O O O Na La", "tags": "001001101000110110010000100110111011001001111000011011011100100101110101111211211112112222121222212212221121211121221122111221112212122211222112111111111111111111111111", "positions_angstrom": [[9.808, 4.388, 6.29], [6.827, 3.411, 8.084], [7.204, 7.778, 12.759], [0.954, 9.727, 6.737], [6.502, 7.398, 5.741], [4.96, 6.799, 10.168], [3.004, 4.488, 9.482], [2.878, 5.903, 8.646], [8.228, 7.581, 10.11], [0.759, 0.532, 5.752], [5.803, 4.938, 6.293], [9.678, 7.114, 7.745], [1.374, 5.825, 12.552], [4.651, 0.599, 11.748], [9.866, 4.404, 7.905], [3.14, 8.399, 9.565], [9.478, 1.227, 12.449], [4.779, 7.23, 7.578], [6.358, 0.833, 6.725], [8.782, 0.214, 11.44], [8.28, 4.0, 5.896], [10.03, 7.358, 6.182], [0.396, 3.266, 5.797], [7.738, 0.859, 7.624], [6.173, 4.57, 10.453], [0.888, 8.255, 6.056], [6.811, 3.658, 6.487], [8.389, 7.814, 11.705], [2.365, 10.029, 11.509], [4.859, 0.7, 7.442], [10.481, 4.254, 9.391], [3.238, 7.642, 12.19], [3.249, 6.039, 14.503], [3.263, 0.778, 7.876], [5.834, 3.422, 9.348], [3.542, 4.813, 11.014], [3.914, 7.117, 8.922], [10.159, 9.804, 7.759], [6.085, 1.405, 11.646], [6.037, 6.415, 6.937], [4.265, 3.652, 8.903], [10.475, 8.285, 16.796], [7.148, 0.166, 11.591], [1.575, 3.732, 9.436], [2.379, 6.896, 13.469], [0.844, 1.93, 6.602], [7.196, 6.24, 8.095], [6.655, 10.052, 5.744], [10.175, 5.834, 5.615], [2.502, 2.08, 11.932], [0.179, 5.74, 10.055], [2.39, 1.992, 7.165], [0.938, 7.94, 10.976], [3.17, 0.905, 11.1], [7.415, 8.677, 6.139], [9.453, 6.659, 12.213], [9.642, 3.458, 10.49], [3.21, 0.974, 9.489], [9.21, 0.554, 8.271], [8.287, 7.394, 8.514], [10.285, 3.777, 15.338], [6.299, 2.237, 5.881], [8.869, 8.301, 5.494], [2.438, 8.49, 11.031], [10.222, 1.77, 7.802], [1.284, 3.374, 14.788], [6.414, 2.363, 12.868], [5.045, 5.525, 11.202], [7.6, 8.695, 7.781], [9.119, 0.43, 9.873], [2.43, 9.941, 7.405], [0.384, 6.501, 11.438], [4.917, 2.854, 19.153], [8.027, 5.466, 18.525], [4.706, 5.595, 18.488], [6.192, 9.078, 24.494], [4.05, 1.549, 20.41], [7.582, 2.863, 19.601], [2.694, 9.081, 24.496], [10.349, 3.027, 20.102], [6.362, 7.788, 20.229], [7.868, 1.113, 20.322], [3.415, 3.144, 16.497], [4.439, 6.675, 22.492], [2.706, 0.516, 16.067], [2.767, 5.512, 20.779], [4.437, 2.677, 24.068], [9.69, 6.639, 24.453], [0.94, 9.4, 22.683], [2.69, 3.826, 24.506], [10.28, 5.158, 16.18], [6.188, 1.384, 24.439], [9.228, 3.68, 14.096], [2.691, 0.015, 22.963], [0.933, 1.429, 22.483], [6.192, 0.016, 22.966], [4.436, 1.425, 22.483], [2.473, 2.779, 20.486], [9.692, 0.019, 22.969], [9.692, 9.083, 24.501], [6.258, 5.295, 20.732], [4.442, 9.398, 22.677], [7.941, 1.428, 22.487], [4.442, 7.931, 24.073], [4.252, 9.568, 16.293], [8.11, 6.584, 20.31], [0.938, 2.677, 24.073], [0.9, 1.422, 20.348], [6.185, 3.826, 24.496], [1.07, 4.641, 19.969], [5.688, 9.369, 19.196], [9.515, 6.664, 17.443], [7.943, 7.932, 24.074], [9.062, 7.787, 19.093], [6.189, 5.266, 22.972], [2.689, 5.267, 22.979], [4.5, 6.552, 20.29], [2.613, 0.159, 20.801], [0.941, 7.933, 24.078], [9.689, 1.387, 24.444], [8.151, 7.138, 15.884], [0.921, 6.254, 18.556], [6.446, 3.317, 16.963], [9.691, 5.269, 22.98], [7.944, 6.677, 22.491], [1.599, 2.085, 16.842], [9.692, 0.307, 20.794], [7.387, 10.475, 18.809], [7.941, 4.151, 22.686], [7.945, 9.4, 22.681], [4.34, 0.423, 18.504], [2.691, 6.638, 24.449], [1.496, 3.758, 18.096], [2.686, 1.384, 24.434], [0.94, 4.153, 22.691], [6.194, 6.636, 24.444], [4.89, 2.065, 17.212], [9.771, 5.496, 20.832], [4.436, 4.148, 22.681], [7.939, 2.68, 24.073], [9.688, 3.828, 24.505], [6.35, 4.281, 18.834], [3.846, 8.284, 19.64], [0.937, 6.68, 22.495], [7.654, 1.731, 14.955], [5.968, 0.369, 20.846], [2.962, 8.141, 16.976], [3.571, 3.806, 13.656], [9.211, 9.207, 11.919], [1.14, 0.842, 18.392], [2.669, 5.539, 16.968], [8.541, 10.301, 15.109], [1.445, 8.069, 14.015], [2.486, 10.109, 13.902], [7.704, 4.237, 12.202], [0.408, 2.988, 12.391], [4.738, 8.756, 14.562], [5.484, 5.647, 12.718], [9.692, 8.492, 14.622], [5.342, 8.943, 12.235], [5.593, 0.771, 15.892], [8.067, 9.339, 17.153], [6.055, 6.964, 14.73], [5.755, 8.716, 17.316], [6.043, 2.043, 10.151], [10.038, 2.461, 16.323], [9.253, 3.393, 18.199], [1.606, 8.791, 18.613]]}, "structure_after_r2SCAN": {"cell_angstrom": [10.5, 10.5, 30.0], "elements": "Si O O Si O O Si O O O O O O O O O O O Si Si O Si O O O O Si Si O O Si O O Si Si O Si O Si Si O O O O Si Si O O O O O O O Si Si O O O Si Si Si O O Si O O O Si O O O Si O O O O Hf O O O O Hf O O O O Hf O O O O O O Hf O Hf O O Hf O O O O Hf Hf Hf Hf Hf O Hf Hf Hf Hf O Hf Hf Hf O Hf O O O O Hf O Hf O O O O O O O O O O Hf O O Hf O Hf O O La O O Na O O La O O Na Na La O O La Na O Na La O O O Na La", "tags": "001001101000110110010000100110111011001001111000011011011100100101110101111211211112112222121222212212221121211121221122111221112212122211222112111111111111111111111111", "positions_angstrom": [[9.808, 4.388, 6.29], [6.827, 3.411, 8.084], [7.138, 7.841, 12.71], [0.954, 9.727, 6.737], [6.502, 7.398, 5.741], [4.955, 6.8, 10.162], [3.002, 4.49, 9.483], [2.878, 5.903, 8.646], [8.174, 7.59, 10.089], [0.759, 0.532, 5.752], [5.803, 4.938, 6.293], [9.678, 7.114, 7.745], [1.305, 5.802, 12.424], [4.65, 0.512, 11.643], [9.866, 4.404, 7.905], [3.133, 8.415, 9.494], [9.585, 1.186, 12.422], [4.779, 7.23, 7.578], [6.358, 0.833, 6.725], [8.801, 0.227, 11.433], [8.28, 4.0, 5.896], [10.03, 7.358, 6.182], [0.396, 3.266, 5.797], [7.738, 0.859, 7.624], [6.163, 4.572, 10.437], [0.888, 8.255, 6.056], [6.811, 3.658, 6.487], [8.323, 7.837, 11.675], [2.293, 10.016, 11.402], [4.859, 0.7, 7.442], [10.444, 4.225, 9.384], [3.155, 7.593, 12.044], [3.156, 6.016, 14.358], [3.263, 0.778, 7.876], [5.83, 3.42, 9.345], [3.539, 4.804, 11.008], [3.914, 7.117, 8.922], [10.159, 9.804, 7.759], [6.038, 1.399, 11.597], [6.037, 6.415, 6.937], [4.265, 3.652, 8.903], [10.304, 8.313, 16.624], [7.178, 0.235, 11.623], [1.557, 3.758, 9.456], [2.302, 6.883, 13.324], [0.844, 1.93, 6.602], [7.196, 6.24, 8.095], [6.655, 10.052, 5.744], [10.175, 5.834, 5.615], [2.532, 2.041, 11.932], [0.026, 5.716, 10.023], [2.39, 1.992, 7.165], [0.866, 7.923, 10.815], [3.162, 0.87, 11.071], [7.415, 8.677, 6.139], [9.396, 6.695, 12.182], [9.598, 3.369, 10.412], [3.187, 1.002, 9.466], [9.21, 0.554, 8.271], [8.287, 7.394, 8.514], [10.075, 3.858, 15.095], [6.299, 2.237, 5.881], [8.869, 8.301, 5.494], [2.361, 8.478, 10.925], [10.222, 1.77, 7.802], [1.093, 3.413, 14.609], [6.252, 2.422, 12.786], [5.033, 5.519, 11.195], [7.6, 8.695, 7.781], [9.108, 0.426, 9.858], [2.43, 9.941, 7.405], [0.296, 6.516, 11.366], [4.675, 2.818, 18.806], [7.778, 5.46, 18.18], [4.485, 5.597, 18.122], [5.933, 9.032, 24.117], [3.798, 1.494, 20.042], [7.332, 2.85, 19.269], [2.435, 9.035, 24.119], [10.094, 3.015, 19.751], [6.105, 7.763, 19.883], [7.619, 1.089, 19.958], [3.23, 3.192, 16.153], [4.179, 6.63, 22.115], [2.543, 0.608, 15.754], [2.541, 5.481, 20.415], [4.178, 2.632, 23.691], [9.431, 6.593, 24.076], [0.681, 9.354, 22.306], [2.431, 3.78, 24.128], [10.132, 5.244, 15.907], [5.929, 1.339, 24.062], [9.078, 3.768, 13.831], [2.432, -0.031, 22.585], [0.674, 1.384, 22.106], [5.933, -0.03, 22.589], [4.177, 1.379, 22.105], [2.24, 2.731, 20.152], [9.433, -0.026, 22.592], [9.433, 9.037, 24.124], [5.996, 5.259, 20.376], [4.182, 9.352, 22.3], [7.682, 1.383, 22.11], [4.183, 7.886, 23.695], [4.027, 9.605, 15.985], [7.835, 6.555, 19.983], [0.679, 2.632, 23.696], [0.64, 1.418, 19.986], [5.926, 3.78, 24.118], [0.823, 4.635, 19.667], [5.472, 9.337, 18.826], [9.342, 6.68, 17.238], [7.684, 7.886, 23.696], [8.791, 7.802, 18.839], [5.93, 5.22, 22.595], [2.43, 5.221, 22.601], [4.267, 6.534, 19.945], [2.344, 0.105, 20.402], [0.682, 7.888, 23.701], [9.429, 1.341, 24.066], [8.017, 7.174, 15.694], [0.696, 6.254, 18.304], [6.219, 3.304, 16.631], [9.431, 5.223, 22.602], [7.685, 6.632, 22.114], [1.382, 2.149, 16.523], [9.444, 0.276, 20.411], [7.123, 10.501, 18.418], [7.682, 4.106, 22.309], [7.686, 9.355, 22.303], [4.102, 0.367, 18.133], [2.432, 6.593, 24.072], [1.294, 3.761, 17.791], [2.427, 1.338, 24.057], [0.681, 4.107, 22.314], [5.935, 6.59, 24.066], [4.653, 2.056, 16.869], [9.505, 5.464, 20.469], [4.177, 4.103, 22.304], [7.68, 2.634, 23.696], [9.429, 3.783, 24.128], [6.106, 4.258, 18.495], [3.629, 8.268, 19.301], [0.677, 6.634, 22.118], [7.514, 1.724, 14.812], [5.721, 0.31, 20.471], [2.747, 8.199, 16.677], [3.597, 3.71, 13.699], [9.196, 9.203, 11.852], [0.893, 0.858, 18.03], [2.447, 5.581, 16.698], [8.439, 10.309, 14.943], [1.342, 8.05, 13.832], [2.226, 10.159, 13.695], [7.603, 4.3, 12.215], [0.425, 3.005, 12.274], [4.496, 8.775, 14.283], [5.475, 5.654, 12.7], [9.581, 8.495, 14.457], [5.25, 8.861, 12.092], [5.418, 0.77, 15.59], [7.952, 9.299, 16.918], [5.903, 7.042, 14.721], [5.56, 8.658, 16.936], [6.026, 2.018, 10.095], [9.785, 2.545, 16.065], [8.998, 3.442, 17.918], [1.436, 8.861, 18.365]]}, "run_times": ["melt and quench of 2 cells with the learned potential PET-MAD, 64 runs (168 atoms): 3,001 to 10,819 s each on 4 vCPUs (AMD EPYC, Intel Xeon).", "r²SCAN relaxation, 126 runs (168 atoms): 140 to 1,086 s each on 16 vCPUs (AMD EPYC, Intel Xeon).", "HSE06 single point, 4 runs (168 atoms): 629 to 934 s each on 16 vCPUs (AMD EPYC, Intel Xeon)."]}